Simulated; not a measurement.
{"formula": "Y3P2Se", "space_group": "I4/mmm", "property": "relaxed structure and formation energy", "method": {"name": "r²SCAN", "program": "dft", "known_error": "On compounds other than oxides and halides in our tests, it missed measured formation enthalpies by 0.06 eV per atom and volumes by 1.6% on average. Its competing phases and elements may have used any of our builds. Put on one zero, their energies agreed within 0.13 meV per atom in nine of ten, but about one magnetic run in fifty ended in another state."}, "notes": ["A learned potential took the relaxation's first steps, and DFT finished it. No distortion of lower symmetry was looked for, except any that an order of spins or orbitals brings, so the crystal may be unstable against one.", "The hull is built from a list of measured and predicted phases of these elements, in the same method. Most of those were relaxed by a learned potential and then loosely by DFT, which in a few left the potential's cell as it was.", "In our tests the cohesive energies of 22 transition metals missed by 0.4 eV per atom on average, and a compound carries its elements' errors in proportion.", "The states at the Fermi level are averaged over about 0.1 eV.", "A label such as Y1 counts that element's sites, in the structure's order.", "The formation energy is relative to hcp Y (ferromagnetic in r²SCAN, unlike the real metal; the moments lower that metal by about 40 meV per Y atom), black P (measured enthalpies usually start from red P or else from white P, which lies higher) and trigonal Se."], "values": {"formation_energy_eV_per_atom": -1.987, "energy_above_hull_meV_per_atom": 23, "cohesive_energy_eV_per_atom": 5.6, "band_gap_eV": 0.0, "states_at_fermi_level_per_eV_per_atom": 0.25, "unenhanced_sommerfeld_coefficient_mJ_per_K2_per_mol_of_atoms": 0.59, "density_g_per_cm3": 4.87, "volume_Å3_per_atom": 23.17, "magnetic_order": "none", "dimensions_of_bonding": 3, "is_polar": false, "nearest_neighbours_Å": {"Y–P": 2.8, "Y–Se": 2.85}, "neighbours": {"Y1": "2 P at 2.81 Å and 4 Se at 2.85 Å [YP₂Se₄ octahedron]", "Y2": "5 P (1 at 2.80 and 4 at 2.85 Å) and 1 Se at 2.94 Å [YP₅Se octahedron]", "P": "6 Y (1 at 2.80, 1 at 2.81 and 4 at 2.85 Å)", "Se": "6 Y (4 at 2.85 and 2 at 2.94 Å)"}, "shortest_distances_of_other_pairs_Å": {"Y–Y": 3.91}, "lowest_mixture_of_other_formulas": [{"formula": "Y5P4Se", "space_group": "C2/m", "share_of_atoms": 0.556, "formation_energy_eV_per_atom": -1.971, "structure_is_by_analogy": true}, {"formula": "Y2PSe", "space_group": "R-3m", "share_of_atoms": 0.444, "formation_energy_eV_per_atom": -2.048, "structure_is_by_analogy": true}], "energy_above_that_mixture_meV_per_atom": 18}, "structure": {"cell": {"a": 4.033, "c": 17.097}, "sites": [["Y", "2a", 0, 0, 0], ["Y", "4e", 0, 0, 0.3281], ["P", "4e", 0, 0, 0.1643], ["Se", "2b", 0, 0, 0.5]], "relaxed_in": "r²SCAN", "before_relaxation": {"source": "a calculated one from the Alexandria database", "space_group": "I4/mmm", "cell": {"a": 4.037, "c": 17.124}, "sites": [["Y", "2a", 0, 0, 0], ["Y", "4e", 0, 0, 0.3281], ["P", "4e", 0, 0, 0.1645], ["Se", "2b", 0, 0, 0.5]]}}, "notes_on_the_results": {"notes": ["Through its 2 P and 4 Se, Y1 shares edges with 12 Y, and corners with 6 Y (Y–P/Se–Y 180°). Through its 5 P and 1 Se, Y2 shares edges with 12 Y, and corners with 6 Y (Y–P/Se–Y 175 to 180°).", "The crystal lies 23 meV per atom above another structure of this formula, one from OQMD in space group P-3m1. That structure has a formation energy of −2.010 eV per atom and 23.3 Å³ per atom, and is listed with 6 atoms in its primitive cell. On its own mesh of k-points, that structure's gap is zero in r²SCAN.", "No lower state came from starting with parallel spins."]}, "run_times": {"relaxation_and_ground_state": ["The learned potential PET-MAD, first guess at the structure, which DFT may not use (6 atoms): 11 s on 4 vCPUs (Intel Xeon).", "r²SCAN single point, 5 runs (6 atoms): from 7 s (243 k-points, light settings) to 12 s (64 k-points, spin-polarised) on 4 vCPUs (Intel Xeon), summing to 48 s.", "r²SCAN relaxation (6 atoms, 243 k-points, 4 steps): 10 s on 4 vCPUs (Intel Xeon).", "r²SCAN single point with band energies (6 atoms, 400 k-points, bands at 157 k-points): 27 s on 4 vCPUs (Intel Xeon).", "Together these used 6.4 vCPU-minutes."]}}